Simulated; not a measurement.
{"formula": "CaMgAg2", "space_group": "P4/mmm", "property": "electric field gradients and quadrupole couplings", "method": {"name": "r²SCAN", "program": "dft", "known_error": "In our tests on 74 crystals, 83 quadrupole couplings of various elements lay typically 10% from the measured ones, and within 25% four times in five, though small ones can be far off."}, "notes": ["The gradients are for atoms at rest. Vzz is the tensor's principal value of largest size. A coupling is the size of eQVzz/h, for the isotope's tabulated quadrupole moment Q (Stone, IAEA, INDC(NDS)-0833, 2021)."], "caution": "Some of these results are doubtful; see the notes after them.", "structure": {"cell": {"a": 3.508, "c": 6.998}, "sites": [["Ca", "1a", 0, 0, 0], ["Mg", "1b", 0, 0, 0.5], ["Ag", "2h", 0.5, 0.5, 0.2875]], "relaxed_in": "r²SCAN", "starting_structure": "a calculated one from the Alexandria database"}, "values": {"sites": {"Ca": {"Vzz_1e21_V_per_m2": -0.86, "asymmetry": 0.0, "isotope": "43Ca", "quadrupole_coupling_size_MHz": 0.851, "highest_NQR_line_MHz": 0.182}, "Mg": {"Vzz_1e21_V_per_m2": 0.36, "asymmetry": 0.0, "Vzz_axis": "along c", "isotope": "25Mg", "quadrupole_coupling_size_MHz": 1.75, "highest_NQR_line_MHz": 0.524}, "Ag": {"Vzz_1e21_V_per_m2": -0.45, "asymmetry": 0.0}}}, "ground_state": {"method": "r²SCAN", "program": "dft", "energy_above_hull_meV_per_atom": 32, "magnetic_order": "none"}, "notes_on_the_results": {"notes": ["At Ca and Ag, a coarser mesh of k-points may change the gradient by up to a quarter, or by 0.04 × 10²¹ V/m² where it is small."]}, "run_times": {"this_property": ["r²SCAN single point with electric field gradients (4 atoms, 11,264 k-points): 13 s on 16 vCPUs (AMD EPYC).", "r²SCAN single point with electric field gradients (4 atoms, 4,624 k-points): 20 s on 4 vCPUs (AMD EPYC).", "Together these used 4.8 vCPU-minutes."]}}